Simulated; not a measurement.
{"formula": "Ag3NSeO3", "space_group": "R3c", "property": "Bader charges", "method": {"name": "r²SCAN, with Bader's analysis of the density", "program": "our DFT code", "known_error": "In our tests on over 100 crystals, our DFT code's and VASP's mean charges of an element differed by 0.01 e in the median, and by about 0.3 e at most, in perchlorates, where our DFT code's match a calculation with all the electrons."}, "notes": ["A Bader charge is not an oxidation state: in a salt it's usually smaller, and in an alloy it also counts how the atoms share the space.", "Our own script averages the atoms' charges, and gives any maximum of the density on a bond between two like atoms of a non-metal or metalloid to those atoms.", "The remaining notes are on the crystal's structure and ground state.", "r²SCAN puts Cu's and Ag's filled d levels too high, so such a compound's gap is typically 0.8 to 1.5 eV too narrow, and can close."], "values": {"mean_charges_e": {"Ag": 0.6, "N": -1.18, "Se": 2.66, "O": -1.1}, "mean_basin_volumes_Å3": {"Ag": 19.5, "N": 12.3, "Se": 8.8, "O": 13.2}}, "structure": {"cell": {"a": 8.459, "c": 11.563}, "sites": [["Ag", "18b", 0.061, 0.2615, 0], ["N", "6a", 0, 0, 0.068], ["Se", "6a", 0, 0, 0.2173], ["O", "18b", 0.0733, 0.2087, 0.2724]], "relaxed_in": "r²SCAN", "starting_structure": "a measured one from the Crystallography Open Database"}, "ground_state": {"method": "r²SCAN", "program": "our DFT code", "energy_above_hull_meV_per_atom": 327, "magnetic_order": "none"}, "run_times": {"this_property": ["Our DFT code, r²SCAN single point with Bader charges (16 atoms, 175 k-points): 24 s on 4 vCPUs (Intel Xeon)."]}}